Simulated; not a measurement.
{"formula": "Au3SnP7", "space_group": "P2_1/m", "property": "lattice thermal conductivity", "of": {"temperature_K": 300}, "method": {"name": "the phonons' Boltzmann equation with three-phonon, four-phonon and isotope scattering, and wave-like tunnelling between branches, on forces from r²SCAN", "program": "The DFT code, phono3py 4.13 and FourPhonon 1.3, with our own scripts for the force constants", "known_error": "In our test of r²SCAN near 300 K on 44 crystals that are bonded in three dimensions, it lay typically 13% above single crystals' measured values and 50% above polycrystals', and one in ten was off by a factor of 2."}, "notes": ["The crystal is taken as perfectly ordered, and any mixing of its elements on one kind of site, as in a solid solution, would usually lower the conductivity, and greatly if their masses differ widely.", "The conductivity is a mean over directions, for the perfect lattice as it is at 0 K, whether or not that survives to this temperature.", "The force constants were fitted to the forces in 70 randomly displaced supercells, without the long-range forces of Born charges, for which the crystal's gap in r²SCAN is too narrow.", "The strongest bonds set the cubic forces' share, which says little of a loosely held atom.", "The carriers' medians are weighted by the heat that each mode carries, and that of the free path needn't be the product of the other two. These medians follow whichever modes still carry the heat, so more scattering can raise them.", "Branches are counted from the lowest at each wavevector.", "The phonons' mesh has 315 wavevectors, and a listed mode's share of the heat is that of all its equivalent wavevectors together. The modes nearest Γ also stand for the longer waves that the mesh misses, so their shares, and those of the lowest frequencies, depend on the mesh.", "Tunnelling between branches is in the conductivity, and is left out of the shares of the heat and of the medians.", "An element's sites are numbered in the order in which the structure lists them.", "Wavevectors q are in the reciprocal axes of the conventional cell.", "The values leave out spin–orbit coupling."], "caution": "The crystal's structure or ground state is in some doubt; see the notes after the results.", "structure": {"cell": {"a": 6.331, "b": 11.06, "c": 6.449, "beta": 108.72}, "sites": [["Au", "2e", 0.0715, 0.25, 0.3157], ["Au", "4f", 0.3146, 0.6, 0.6881], ["Sn", "2e", 0.69, 0.25, 0.9585], ["P", "2e", 0.2635, 0.25, 0.7146], ["P", "4f", 0.1653, 0.0788, 0.8337], ["P", "4f", 0.2004, 0.5882, 0.2908], ["P", "4f", 0.2812, 0.0917, 0.195]], "relaxed_in": "r²SCAN", "starting_structure": "a calculated one from the Materials Project"}, "values": {"conductivity_W_per_m_K": 1.6, "conductivity_by_axis_W_per_m_K": {"a": 1.6, "b": 1.4, "c": 1.5}, "principal_conductivities_W_per_m_K": [1.3, 1.4, 1.9], "isotopically_pure_conductivity_W_per_m_K": 1.6, "conductivity_in_100_nm_grains_W_per_m_K": 1.0, "conductivity_by_axis_within_one_100_nm_grain_W_per_m_K": {"a": 1.0, "b": 1.0, "c": 1.0}, "frequency_below_which_heat_is_carried_in_100_nm_grains_cm-1": {"50%": 48, "90%": 267}, "percent_of_heat_by_the_lowest_three_branches_in_100_nm_grains": 48, "lattice_thermal_diffusivity_mm2_per_s": 0.83, "isochoric_heat_capacity_MJ_per_m3_K": 1.87, "heat_carriers": {"median_free_path_nm": 41, "median_speed_km_per_s": 2.2, "median_lifetime_ps": 15, "percent_of_heat_capacity_that_carries_half_the_heat": 0.3}, "frequency_below_which_heat_is_carried_cm-1": {"50%": 32, "90%": 186}, "percent_of_heat_by_frequency_cm-1": {"0 to 50": 66, "50 to 100": 17, "100 to 150": 2, "150 to 200": 6, "200 to 250": 2, "250 to 300": 1, "300 to 350": 2, "over 350": 3}, "percent_of_heat_by_branch": {"1": 34, "2": 17, "3": 14, "4": 1, "5": 4, "6": 5, "7 to 66": 26}, "modes_that_carry_the_most_heat": [{"branch": 1, "at": "q = (1/9, 0, 0)", "equivalent_wavevectors": 2, "frequency_cm-1": 15, "speed_km_per_s": 2.7, "lifetime_ps": 140, "percent_of_heat": 6.7}, {"branch": 3, "at": "q = (1/9, 0, 0)", "equivalent_wavevectors": 2, "frequency_cm-1": 30, "speed_km_per_s": 4.5, "lifetime_ps": 35, "percent_of_heat": 4.8}, {"branch": 1, "at": "q = (0, 0, 1/7)", "equivalent_wavevectors": 2, "frequency_cm-1": 17, "speed_km_per_s": 2.2, "lifetime_ps": 110, "percent_of_heat": 4.8}, {"branch": 1, "at": "q = (0, 1/5, 0)", "equivalent_wavevectors": 2, "frequency_cm-1": 13, "speed_km_per_s": 2.2, "lifetime_ps": 130, "percent_of_heat": 4.2}, {"branch": 1, "at": "q = (1/9, 1/5, 0)", "equivalent_wavevectors": 4, "frequency_cm-1": 21, "speed_km_per_s": 2.8, "lifetime_ps": 32, "percent_of_heat": 3.1}, {"branch": 1, "at": "q = (0, 1/5, 1/7)", "equivalent_wavevectors": 4, "frequency_cm-1": 22, "speed_km_per_s": 2.7, "lifetime_ps": 30, "percent_of_heat": 2.9}, {"branch": 2, "at": "q = (1/9, 0, −1/7)", "equivalent_wavevectors": 2, "frequency_cm-1": 24, "speed_km_per_s": 2.9, "lifetime_ps": 37, "percent_of_heat": 2.7}, {"branch": 3, "at": "q = (0, 0, 1/7)", "equivalent_wavevectors": 2, "frequency_cm-1": 39, "speed_km_per_s": 4.1, "lifetime_ps": 15, "percent_of_heat": 2.2}], "heat_capacity_weighted_anharmonic_linewidth_percent_of_frequency": 2.2, "cubic_forces_at_classical_thermal_displacements_percent_of_harmonic": 17, "four_phonon_percent_of_heat_carrying_phonons_scattering": 11, "tunnelling_percent_of_conductivity": 7}, "ground_state": {"method": "r²SCAN", "program": "dft", "energy_above_hull_meV_per_atom": 0, "magnetic_order": "none"}, "notes_on_the_results": {"notes": ["The direction of the lowest principal value lies 31° from c.", "The conductivity would be 15% higher without four-phonon scattering, and unchanged in the relaxation-time approximation.", "Our own correction for the longest sound waves, which phono3py's mesh samples poorly, gives 18% of the conductivity.", "The grains' walls are taken to scatter every phonon. The conductivity in grains includes 0.11 W/(m K) of tunnelling, which was calculated again with the walls' scattering added to the modes' widths. The values by axis within one grain include tunnelling.", "Tunnelling isn't calculated again for the mean values without four-phonon scattering and with one isotope of each element, but is held at 0.11 W/(m K).", "By the fitted force constants, the lowest optical mode at Γ is 47 cm⁻¹, moving the atoms mostly along b, with 91% of its kinetic energy on Au (87% on Au2); and the lowest mode of the waves that double the cell, at q = (0, 1/2, 0), is 31 cm⁻¹, with 69% of its kinetic energy on Au (43% on Au2 and 26% on Au1), 18% on P and 13% on Sn. Under 40 cm⁻¹ the fit can be off by tens of cm⁻¹, and can hide a weak instability. A mode can be low because its atoms are heavy, so these shares needn't show which atom is held most loosely.", "A separate calculation of its harmonic spectrum, by frozen waves, found no imaginary mode at its own wavevectors.", "The remaining notes are on the crystal's structure and ground state.", "In r²SCAN, a gap as narrow as this crystal's is often half the real one, or less."]}, "run_times": {"this_property": ["Drawing of randomly displaced supercells: 2 s on 4 vCPUs (AMD EPYC).", "r²SCAN single point, 74 runs: from 20 s (66 atoms, 12 k-points) to 7.6 min (110 atoms, 48 k-points) on 16 vCPUs, summing to 72 min.", "phono3py and FourPhonon, phonon Boltzmann transport with three-phonon scattering and randomly sampled four-phonon processes, after a fit of force constants to given forces (22 atoms, 315 three-phonon q-points): 8.0 min on 16 vCPUs (AMD EPYC).", "Together these used 21 vCPU-hours."]}}